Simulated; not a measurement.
{"formula": "EuF2", "space_group": "Fm-3m", "property": "the elastic constants, and the bulk, shear and Young's moduli, in HSE06+D3", "method": {"name": "small strains in HSE06, starting from the crystal as relaxed in HSE06+D3", "program": "dft", "run_in": "HSE06+D3", "as_run": ["The DFT code strained the relaxed crystal in HSE06+D3. Its stresses aren't corrected for its coarse k-mesh, since r²SCAN may not hold this insulator's state."], "in_general": "The crystal is relaxed in HSE06, with D3 dispersion if its ground state is in HSE06+D3 or has layers, chains or molecules, and strained slightly along each independent direction, in its magnetic order. Each cell's atoms are relaxed on a coarse k-mesh, and r²SCAN's change of stress on a fine one corrects for that, except in magnetic, correlated or nearly gapless insulators. The moduli are Hill's means at 0 K. The DFT code relaxes the crystal and each strained cell's atoms, and gives the stresses. Our own scripts combine them and fit the constants."}, "notes": ["The DFT code strained the relaxed crystal in HSE06+D3. Its stresses aren't corrected for its coarse k-mesh, since r²SCAN may not hold this insulator's state."], "structure": {"cell": {"a": 5.801}, "sites": [["Eu", "4a", 0, 0, 0], ["F", "8c", 0.25, 0.25, 0.25]], "relaxed_in": "HSE06+D3", "starting_structure": "a measured one from the Crystallography Open Database"}, "values": {"bulk_modulus_in_HSE06+D3_in_GPa": 75, "shear_modulus_in_HSE06+D3_in_GPa": 33, "Young's_modulus_in_HSE06+D3_in_GPa": 87}, "notes_on_the_results": {"notes": ["Elastic constants in GPa (atoms relaxed under strains of about 1%, averaged over magnetic domains): C₁₁ = 125, C₁₂ = 50.4, C₄₄ = 30.9.", "A polycrystal, by Hill's mean: bulk modulus 75.1 GPa, shear modulus 33.2 GPa, Young's modulus 86.9 GPa, Poisson's ratio 0.31."]}, "run_times": {"this_calculation": ["HSE06+D3 relaxation in a fixed cell for the elastic constants, 5 runs (6 atoms, 108 k-points, spin-polarised): from 84 s (1 step) to 7.5 min (4 steps) on 16 vCPUs (Intel Xeon), summing to 19 min."]}}